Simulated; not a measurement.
{"formula": "GeAsSe", "space_group": "Pnna", "property": "self-trapping of a carrier as a small polaron", "of": {"carrier": "hole"}, "method": {"name": "r²SCAN+rVV10 supercell at one k-point, searched from several distortions in PBEsol, with the carrier's self-interaction avoided by taking its energy from an orbital of the distorted, neutral cell and its forces from a run with a twentieth of it", "program": "VASP 6.6.1, with our DFT code for the permittivities", "known_error": "In 34 cases in oxides and halides, of which only three were free holes, it agreed with measurement on whether a carrier traps itself."}, "notes": ["A starting distortion around a single atom was calculated for Se and As, and for no other element.", "The remaining notes are on the crystal's structure and ground state.", "The gap in r²SCAN+rVV10 is typically 20 to 30% too narrow, by our tests."], "values": {"trapping_energy_eV": 0.0}, "structure": {"cell": {"a": 5.085, "b": 10.188, "c": 11.907}, "sites": [["Ge", "4c", 0.25, 0, 0.2343], ["Ge", "4d", 0.7052, 0.25, 0.25], ["As", "8e", 0.0785, 0.5855, 0.8688], ["Se", "8e", 0.0716, 0.6566, 0.39]], "relaxed_in": "r²SCAN+rVV10", "starting_structure": "a measured one from the Crystallography Open Database"}, "ground_state": {"method": "r²SCAN+rVV10", "program": "our DFT code", "energy_above_hull_meV_per_atom": 0, "magnetic_order": "none"}, "notes_on_the_results": {"notes": ["The supercell has 48 atoms, and its images lie 10.2 Å apart. In that cell, at one mean-value k-point, away from Γ, VASP relaxed five starting distortions with PBEsol, in which none bound the hole, and then the likeliest of them with r²SCAN+rVV10. In r²SCAN+rVV10, at that k-point, the undistorted cell's highest filled orbital is 63% on Se, 28% on As and 9% on Ge, counting only what lies within spheres about the atoms.", "No self-trapped hole was found. From the likeliest starting structure it spread too far to count as localised in both functionals, even when the forces that it exerts on the atoms were artificially increased. So the trapping energy is given as 0. A large polaron, wider than the cell, isn't ruled out."]}, "run_times": {"this_property": ["Our DFT code, r²SCAN single point (24 atoms, 16 k-points): 13 s on 4 vCPUs (AMD EPYC).", "Our DFT code, r²SCAN single point (24 atoms, 72 k-points): 9 s on 16 vCPUs (AMD EPYC).", "Our DFT code, r²SCAN single point with band energies, 3 runs (24 atoms, 16 k-points): from 11 s (bands at 36 k-points) to 13 s (bands at 52 k-points) on 16 vCPUs (AMD EPYC), summing to 36 s.", "Our DFT code, r²SCAN DFPT Γ-point phonons, permittivity and Born charges with their ground state (24 atoms, 36 k-points, further k-points of its own for the field's response): 2.3 min on 16 vCPUs (AMD EPYC)."]}}